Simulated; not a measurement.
{"formula": "Y2AgAuO4", "space_group": "P-6m2", "property": "lattice thermal conductivity", "of": {"temperature_K": 600}, "method": {"name": "the phonons' Boltzmann equation with three-phonon, four-phonon and isotope scattering, and wave-like tunnelling between branches, on forces from r²SCAN", "program": "The DFT code, phono3py 4.13 and FourPhonon 1.3, with our own scripts for the force constants", "known_error": "In our test of r²SCAN near 300 K on 44 crystals that are bonded in three dimensions, it lay typically 13% above single crystals' measured values and 50% above polycrystals', and one in ten was off by a factor of 2."}, "notes": ["Ag and Au are ordered here on sites with like surroundings, over which a real sample may mix them at random. The conductivity is the ordered model's. Scattering by disorder is left out, so the disordered alloy's may be several times lower, above all where it mixes unlike masses.", "The conductivity is a mean over directions, for the perfect lattice as it is at 0 K, whether or not that survives to this temperature.", "The force constants were fitted to the forces in 108 randomly displaced supercells, with Born charges found by perturbation theory with r²SCAN.", "The strongest bonds set the cubic forces' share, which says little of a loosely held atom.", "The carriers' medians are weighted by the heat that each mode carries, and that of the free path needn't be the product of the other two. These medians follow whichever modes still carry the heat, so more scattering can raise them.", "Branches are counted from the lowest at each wavevector.", "The phonons' mesh has 1,445 wavevectors, and a listed mode's share of the heat is that of all its equivalent wavevectors together. The modes nearest Γ also stand for the longer waves that the mesh misses, so their shares, and those of the lowest frequencies, depend on the mesh. The four-phonon rates are sampled at random, so the lifetime and share of a mode that is scattered mostly that way can be far off.", "Tunnelling between branches is in the conductivity, and is left out of the shares of the heat and of the medians.", "An element's sites are numbered in the order in which the structure lists them.", "Wavevectors q are in the reciprocal axes of the conventional cell.", "The values leave out spin–orbit coupling.", "The remaining notes are on the crystal's structure and ground state.", "r²SCAN puts Cu's and Ag's filled d levels too high, so such a compound's gap is typically 0.8 to 1.5 eV too narrow, and can close.", "With spin–orbit coupling a gap in r²SCAN is usually too narrow, so it needn't be nearer the real one than the gap without."], "structure": {"cell": {"a": 3.529, "c": 12.233}, "sites": [["Ag", "1a", 0, 0, 0], ["Y", "2h", "1/3", "2/3", 0.2528], ["Au", "1f", "2/3", "1/3", 0.5], ["O", "2g", 0, 0, 0.1682], ["O", "2i", "2/3", "1/3", 0.3348]], "relaxed_in": "r²SCAN", "starting_structure": "a calculated one from the Open Quantum Materials Database"}, "values": {"conductivity_W_per_m_K": 5.5, "conductivity_by_axis_W_per_m_K": {"a": 5.0, "b": 5.0, "c": 6.4}, "isotopically_pure_conductivity_W_per_m_K": 5.5, "conductivity_in_100_nm_grains_W_per_m_K": 4.1, "conductivity_by_axis_within_one_100_nm_grain_W_per_m_K": {"a": 3.8, "b": 3.8, "c": 4.6}, "frequency_below_which_heat_is_carried_in_100_nm_grains_cm-1": {"50%": 79, "90%": 228}, "percent_of_heat_by_the_lowest_three_branches_in_100_nm_grains": 31, "lattice_thermal_diffusivity_mm2_per_s": 2.3, "isochoric_heat_capacity_MJ_per_m3_K": 2.38, "heat_carriers": {"median_free_path_nm": 19, "median_speed_km_per_s": 2.8, "median_lifetime_ps": 8.0, "percent_of_heat_capacity_that_carries_half_the_heat": 2.0}, "frequency_below_which_heat_is_carried_cm-1": {"50%": 53, "90%": 203}, "percent_of_heat_by_frequency_cm-1": {"0 to 50": 47, "50 to 100": 22, "100 to 150": 12, "150 to 200": 8, "200 to 250": 5, "250 to 300": 1, "over 300": 5}, "percent_of_heat_by_branch": {"1": 21, "2": 16, "3": 7, "4": 6, "5": 10, "6": 8, "7 to 24": 31}, "modes_that_carry_the_most_heat": [{"branch": 1, "at": "q = (1/17, 1/17, 1/5)", "equivalent_wavevectors": 12, "frequency_cm-1": 30, "speed_km_per_s": 3.9, "lifetime_ps": 40, "percent_of_heat": 3.9}, {"branch": 2, "at": "q = (1/17, 0, 1/5)", "equivalent_wavevectors": 12, "frequency_cm-1": 25, "speed_km_per_s": 2.8, "lifetime_ps": 57, "percent_of_heat": 3.5}, {"branch": 1, "at": "q = (2/17, 1/17, 1/5)", "equivalent_wavevectors": 24, "frequency_cm-1": 33, "speed_km_per_s": 3.6, "lifetime_ps": 22, "percent_of_heat": 3.3}, {"branch": 2, "at": "q = (1/17, 0, 0)", "equivalent_wavevectors": 6, "frequency_cm-1": 18, "speed_km_per_s": 2.6, "lifetime_ps": 94, "percent_of_heat": 3.1}, {"branch": 1, "at": "q = (2/17, 0, 1/5)", "equivalent_wavevectors": 12, "frequency_cm-1": 31, "speed_km_per_s": 4.0, "lifetime_ps": 30, "percent_of_heat": 2.9}, {"branch": 3, "at": "q = (1/17, 0, 0)", "equivalent_wavevectors": 6, "frequency_cm-1": 30, "speed_km_per_s": 4.0, "lifetime_ps": 32, "percent_of_heat": 2.5}, {"branch": 1, "at": "q = (1/17, 0, 1/5)", "equivalent_wavevectors": 12, "frequency_cm-1": 19, "speed_km_per_s": 2.6, "lifetime_ps": 45, "percent_of_heat": 2.3}, {"branch": 4, "at": "q = (1/17, 0, 1/5)", "equivalent_wavevectors": 12, "frequency_cm-1": 39, "speed_km_per_s": 4.7, "lifetime_ps": 9.3, "percent_of_heat": 1.7}], "heat_capacity_weighted_anharmonic_linewidth_percent_of_frequency": 3.8, "cubic_forces_at_classical_thermal_displacements_percent_of_harmonic": 27, "four_phonon_percent_of_heat_carrying_phonons_scattering": 23, "tunnelling_percent_of_conductivity": 5}, "ground_state": {"method": "r²SCAN", "program": "dft", "energy_above_hull_meV_per_atom": 51, "magnetic_order": "none"}, "notes_on_the_results": {"notes": ["The conductivity would be 42% higher without four-phonon scattering, and 1% lower in the relaxation-time approximation.", "Our own correction for the longest sound waves, which phono3py's mesh samples poorly, gives 7% of the conductivity.", "The grains' walls are taken to scatter every phonon. The conductivity in grains includes 0.28 W/(m K) of tunnelling, which was calculated again with the walls' scattering added to the modes' widths. The values by axis within one grain include tunnelling.", "Tunnelling isn't calculated again for the mean values without four-phonon scattering and with one isotope of each element, but is held at 0.27 W/(m K).", "By the fitted force constants, the lowest optical mode at Γ is 30 cm⁻¹, moving the atoms mostly perpendicular to c, with 74% of its kinetic energy on Y and 26% on O (13% on O2 and 13% on O1); and the lowest mode of the waves that double the cell, at A, is 16 cm⁻¹, moving the atoms mostly perpendicular to c, with 47% of its kinetic energy on Au, 39% on Y and 14% on O. Under 40 cm⁻¹ the fit can be off by tens of cm⁻¹, and can hide a weak instability. A mode can be low because its atoms are heavy, so these shares needn't show which atom is held most loosely.", "A separate calculation of its harmonic spectrum, by frozen waves, found no imaginary mode at its own wavevectors."]}, "run_times": {"this_property": ["Drawing of randomly displaced supercells: 1 s on 4 vCPUs (AMD EPYC).", "r²SCAN single point, 110 runs: from 6 s (24 atoms, 4 k-points) to 19 s (40 atoms, 4 k-points) on 4 vCPUs (AMD EPYC), summing to 24 min.", "r²SCAN single point, 2 runs (40 atoms, 12 k-points): 11 s each on 16 vCPUs (AMD EPYC).", "r²SCAN DFPT permittivity and Born charges with their ground state (8 atoms, 98 k-points, further k-points of its own for the field's response): 29 s on 4 vCPUs (AMD EPYC).", "phono3py and FourPhonon, phonon Boltzmann transport with three-phonon scattering and randomly sampled four-phonon processes, after a fit of force constants to given forces (8 atoms, 1,445 three-phonon q-points): 2.5 min on 16 vCPUs (AMD EPYC).", "Together these used 2.4 vCPU-hours."]}}